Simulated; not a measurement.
{"formula": "Pd2AgAs", "space_group": "Cmcm", "property": "Bader charges", "method": {"name": "r²SCAN, with Bader's analysis of the density", "program": "our DFT code", "known_error": "In our tests on over 100 crystals, our DFT code's and VASP's mean charges of an element differed by 0.01 e in the median, and by about 0.3 e at most, in perchlorates, where our DFT code's match a calculation with all the electrons."}, "notes": ["A Bader charge is not an oxidation state: in a salt it's usually smaller, and in an alloy it also counts how the atoms share the space.", "Our own script averages the atoms' charges, and gives any maximum of the density on a bond between two like atoms of a non-metal or metalloid to those atoms.", "Electrons between the atoms, as in an electride, count as an atom's unless the density has a maximum there."], "structure": {"cell": {"a": 3.476, "b": 10.402, "c": 7.215}, "sites": [["Pd", "8f", 0, 0.1367, 0.0435], ["Ag", "4c", 0, 0.4636, 0.25], ["As", "4c", 0, 0.7404, 0.25]], "relaxed_in": "r²SCAN", "starting_structure": "a calculated one from the Alexandria database"}, "values": {"mean_charges_e": {"Pd": -0.13, "Ag": 0.15, "As": 0.1}, "mean_basin_volumes_Å3": {"Pd": 16.6, "Ag": 17.0, "As": 15.0}}, "ground_state": {"method": "r²SCAN", "program": "our DFT code", "energy_above_hull_meV_per_atom": 35, "magnetic_order": "none"}, "run_times": {"this_property": ["Our DFT code, r²SCAN single point with Bader charges (8 atoms, 750 k-points): 45 s on 4 vCPUs (AMD EPYC)."]}}